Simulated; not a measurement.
{"formula": "SrGa2As2", "space_group": "P2/m", "property": "point defect", "of": {"defect": "Te on As's site", "site": ["As", "2n", 0.2594, 0.5, 0.5343]}, "method": {"name": "DD-RSH-CAM supercell at one k-point, with the atoms held where r²SCAN left them after a search in PBEsol, and corrected for its size", "program": "VASP 6.6.1, with our DFT code for the band gap and the permittivities, and pydefect 0.10.1 for the correction", "known_error": "Seventeen donors' levels were 0.19 eV from measured ones on average, but the six deeper than 0.1 eV were 0.4 off and the worst 1.7."}, "notes": ["Only the nearest neighbours are listed, so longer bonds may be left out.", "A shallow level's depth isn't the hybrid's own, since the model takes its mass and permittivity from the study in r²SCAN."], "values": {"host_band_gap_eV": 0.88, "stable_charges": [1, 0], "transition_levels": [{"charges": "+1/0", "above_valence_band_eV": 0.88, "below_conduction_band_eV": 0.0, "kind": "shallow donor"}]}, "structure": {"cell": {"a": 9.621, "b": 4.056, "c": 12.559, "beta": 95.84}, "sites": [["Sr", "1a", 0, 0, 0], ["Sr", "1g", 0.5, 0, 0.5], ["Sr", "2n", 0.2011, 0.5, 0.2758], ["Ga", "2m", 0.1077, 0, 0.5633], ["Ga", "2m", 0.4, 0, 0.0533], ["Ga", "2n", 0.196, 0.5, 0.8238], ["Ga", "2n", 0.3932, 0.5, 0.7198], ["As", "2m", 0.0522, 0, 0.7576], ["As", "2m", 0.4504, 0, 0.2536], ["As", "2n", 0.244, 0.5, 0.0236], ["As", "2n", 0.2594, 0.5, 0.5343]], "relaxed_in": "r²SCAN", "starting_structure": "a calculated one from the Materials Project"}, "ground_state": {"method": "r²SCAN", "program": "our DFT code", "energy_above_hull_meV_per_atom": 0, "magnetic_order": "none"}, "notes_on_the_results": {"notes": ["Charges from +1 to −1 were calculated, in a supercell of 60 atoms whose images lie 9.6 Å apart. There, at one mean-value k-point, away from Γ, VASP relaxed 13 defect structures with PBEsol, and then, with r²SCAN, the best at each charge that the defect held. A relaxation stops, often at its first step in the second functional, once it is predicted to gain under 4 meV more in the first or 8 meV in the second, and that gain is counted. One that runs out of steps may have up to 50 meV left. The size correction (after Kumagai and Oba) uses a static permittivity of 16.7 to 18.6 by axis. Of three sites it is on the one that is lowest at a charge of +1, by 0.12 and 0.12 eV in PBEsol. Its other charges were started only there, and on another site its levels may differ. Of the four sites that As has, only three were calculated.", "VASP then ran DD-RSH-CAM on three of the defect's structures and on the perfect cell, with the atoms held. Those are the states that were stable in r²SCAN or might become so, and the hybrid hasn't tested any other charge. The valence-band top is the perfect cell's highest level, moved by r²SCAN's step from its k-point to the true top, and the gap of 0.9 eV is DD-RSH-CAM's by our DFT code. DD-RSH-CAM's share of exact exchange falls from 100% at short range to 9% at long range, which is the inverse of the crystal's electronic permittivity, and is half way between at 0.4 Å.", "As the Fermi level rises through the gap, the defect's charge goes from +1 to 0. (+1/0) is shallow: no deeper state of its electron was found, and a hydrogen-like model with a calculated band mass of 0.16 free-electron masses binds it by under 0.01 eV. No negative state was found to be stable in the gap (though the crossing (+1/−1) lies only 0.09 eV inside the conduction band).", "Counting from the valence-band top, the study from r²SCAN's energies, in HSE06's gap of 0.8 eV, has (+1/0) shallow, under 0.01 eV from the conduction-band bottom by a hydrogen-like model.", "At a charge of +1, it has 3 Ga at 2.77 to 2.81 Å and 3 Sr at 3.29 to 3.36 Å, where As had 3 Ga at 2.55 Å and 3 Sr at 3.14 to 3.24 Å.", "In DD-RSH-CAM some of the charge is in a band at a charge of 0, so that state is left out.", "These further numbers aren't settled. A state at a charge of 0 isn't counted, since some of the charge is in a band. If it is counted, then by DD-RSH-CAM's own states, at +1, 0 and −1, (+1/0) lies 0.05 eV inside the conduction band. The energy of so spread an electron depends on the cell. At its one k-point, the perfect crystal's lowest empty level lies 0.40 eV above the conduction-band bottom, and the electron gains up to 0.14 eV by exchange with itself.", "The remaining notes are on the crystal's structure and ground state.", "At its size, the gap in r²SCAN is typically 20 to 40% too narrow, by our tests, and can be under half the real one."]}, "run_times": {"this_property": ["Our DFT code, r²SCAN DFPT permittivity and Born charges with their ground state (20 atoms, 84 k-points, further k-points of its own for the field's response): 7.1 min on 16 vCPUs (AMD EPYC).", "Our DFT code, RPA@r²SCAN dielectric matrix at one q-point with its ground state (20 atoms, 2 k-points, 2,034 empty bands, 150 eV screening cutoff): 1.7 min on 16 vCPUs (AMD EPYC).", "Our DFT code, DD-RSH-CAM single point (20 atoms, 36 k-points): 25 min on 32 vCPUs (AMD EPYC).", "Our DFT code, DD-RSH-CAM's screened stand-in single point with band energies (20 atoms, 36 k-points, bands at 2 k-points): 71 min on 32 vCPUs (AMD EPYC).", "Our DFT code, r²SCAN single point (20 atoms, 24 k-points): 19 s on 4 vCPUs (Intel Xeon 6975P-C).", "Our DFT code, HSE06 single point with band energies (20 atoms, 36 k-points, bands at 2 k-points): 31 min on 32 vCPUs (AMD EPYC).", "Our DFT code, r²SCAN single point with band energies (20 atoms, 48 k-points, bands at 4 k-points): 12 s on 16 vCPUs (AMD EPYC).", "Our DFT code, r²SCAN DFPT Γ-point phonons, permittivity and Born charges with their ground state (20 atoms, 84 k-points, further k-points of its own for the field's response): 9.8 min on 16 vCPUs (AMD EPYC).", "pydefect, finite-size charge corrections, 14 runs: 2 s each on 4 vCPUs, summing to 28 s.", "Its runs, timed or not, include those on the perfect crystal, and the semilocal search for the defect's structures."]}}